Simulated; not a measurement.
{"formula": "Cu2CdGeTe2Se2", "space_group": "C2", "property": "Bader charges", "method": {"name": "r²SCAN+rVV10, with Bader's analysis of the density", "program": "our DFT code", "known_error": "In our tests on over 100 crystals, our DFT code's and VASP's mean charges of an element differed by 0.01 e in the median, and by about 0.3 e at most, in perchlorates, where our DFT code's match a calculation with all the electrons."}, "notes": ["A Bader charge is not an oxidation state: in a salt it's usually smaller, and in an alloy it also counts how the atoms share the space.", "Our own script averages the atoms' charges, and gives any maximum of the density on a bond between two like atoms of a non-metal or metalloid to those atoms.", "The values leave out spin–orbit coupling.", "The remaining notes are on the crystal's structure and ground state.", "The ground state's two gaps alone don't show whether spin–orbit coupling has inverted the bands.", "r²SCAN+rVV10 puts Cu's and Ag's filled d levels too high, so such a compound's gap is typically 0.6 to 1.1 eV too narrow, and can close."], "structure": {"cell": {"a": 12.835, "b": 5.953, "c": 5.943, "beta": 116.65}, "sites": [["Cu", "4c", 0.2498, 0, 0.2764], ["Cd", "2a", 0, 0.4912, 0], ["Ge", "2b", 0, 0.0285, 0.5], ["Te", "4c", 0.1401, 0.7749, 0.8708], ["Se", "4c", 0.1336, 0.2421, 0.3976]], "relaxed_in": "r²SCAN+rVV10", "starting_structure": "a calculated one from the Open Quantum Materials Database"}, "values": {"mean_charges_e": {"Cu": 0.32, "Cd": 0.68, "Ge": 0.68, "Te": -0.35, "Se": -0.65}, "mean_basin_volumes_Å3": {"Cu": 16.1, "Cd": 22.6, "Ge": 18.9, "Te": 35.6, "Se": 29.1}}, "ground_state": {"method": "r²SCAN+rVV10", "program": "our DFT code", "energy_above_hull_meV_per_atom": 21, "magnetic_order": "none"}, "run_times": {"this_property": ["Our DFT code, r²SCAN+rVV10 single point with Bader charges (8 atoms, 200 k-points): 43 s on 4 vCPUs (AMD EPYC)."]}}